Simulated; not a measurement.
{"subject": "A step of wet etching: the Si–As bond of SiH₂(OH)–AsH₂, attacked in water by HF₂⁻ with NH₄⁺, with 3 further water molecules", "context": "The cluster is a free molecule that stands for one site of arsenic-doped silicon, with no lattice to hold it. The etchant is met in buffered HF. Clusters and etchants are crossed systematically, so this needn't be a workable etch, and one step's rate isn't a film's etch rate.", "cluster_smiles": "O[SiH2:1][AsH2:2]", "etchant_smiles": "[F-:3].F.[NH4+]", "numbered_atoms": "1 is the centre, 2 leaves it, and 3 or an atom like it attacks. Protons on N, O, S and halogens are free to move, so the names are of the starting forms.", "total_charge": 0, "method": {"search": "A learned potential (OrbMol-v2), with a correction for the solvent that we fitted to DFT, searched at random for the complexes, intermediates and saddles, with protons passing directly or by way of the other molecules. It kept only paths on which the named etchant breaks the named bond, though a water may bind the centre too, and which leave the cluster's other bonds whole. So an attack by another of the molecules, on another bond or on a capping group may be faster. Most of that search ran on a quicker network that we taught to copy the potential, which then refined the lowest. All structures are closed shells, so no path by way of radicals, or of the solid's own electrons and holes, was searched.", "structures_and_vibrations": "B3LYP-D4 in PySCF, in a C-PCM continuum of water with SMD's radii (but at least 2 Å for metals), then converged the lowest candidates, followed each saddle downhill to both its ends by relaxations in short steps, and gave the vibrations, by differences of its forces. Its basis is def2-SVP on H to F, and def2-TZVP on heavier atoms without the main groups' f functions, with diffuse functions on N, chalcogens and halogens. Every structure, vibration and energy here is from DFT or beyond. ", "energies": "Final energies are single points by PySCF, in the def2-TZVPD basis with density fitting, in SMD's continuum of water at 25 °C, with SMD18's radii for Br and I and at least 2 Å for each metal. Elements past Kr have def2's scalar-relativistic core potentials, and there is no other relativity, no spin–orbit coupling and no counterpoise correction. The second continuum is C-PCM, with 1.2 times the van der Waals radii (1.32 Å for H, and at least 2.4 Å for metals) and no surface tensions. The values in a vacuum are on the same structures. There most ions with two or more negative charges don't bind their last electrons, which only the basis holds in. CCSD(T) is a composite estimate of its basis limit in a vacuum, with ωB97M-V's solvation energy added: Hartree–Fock in quadruple zeta, MP2's correlation extrapolated from triple and quadruple zeta (both by PySCF), and Psi4's DLPNO-CCSD(T) less its local MP2 in triple zeta, with its normal cut-offs, but for a tight one on pairs and looser ones on triples. The bases are jun-cc-pV(n+d)Z for H, B to F and Al to Cl, cc-pwCVnZ for the d block, and aug-cc-pwCVnZ less its highest diffuse shell for the heavier p block, with core potentials from Cu on. The d block's outer cores and the heavier p block's d shells are correlated, and other cores are frozen. On 14 small reactions of ours, the local approximation was 0.014 eV (0.6% of their mean size) from canonical CCSD(T) on average, and at most 0.04 eV (3%), and bound every complex a little too weakly.", "charges_and_bond_orders": "Charges, Wiberg's bond orders (both in intrinsic atomic orbitals) and frontier levels are ωB97M-V's in SMD. Atoms are numbered by their lines in that point's own structure, and angles are in degrees.", "free_energies": "A free energy adds to each method's energy the zero-point and thermal terms of a rigid rotor and harmonic oscillator, with Grimme's free-rotor entropy for soft modes, at 1 mol/L. Each state is the lowest arrangement that was found for it, with no symmetry number or entropy of conformers, so values are for one bond. Changes of conformer and of hydrogen bonds, the moves of protons away from an intermediate's centre or within the reactants' and products' complexes, and a metal's uptake of water are all taken to be fast.", "barriers_and_rates": "The barrier is the largest rise in free energy along the path, from the separate reactants, their complex, or any intermediate that is reached before that rise's top. B3LYP-D4, with estimated thermal terms, judges which minima off the path are so reached. But where such a minimum seemed deep enough to raise the barrier, and its way in lay within about 30 kJ/mol of that top, ωB97M-V at 25 °C settles it for all methods. Every method's barrier is along the path that is lowest by ωB97M-V, which needn't be its own lowest. Rates are Eyring's, with no tunnelling or recrossing. The continuum is that of pure water at 25 °C at every temperature, which is a rough stand-in for a hot or concentrated bath, and its own entropy is counted in the energy. Bringing molecules together costs a gas's entropy here, so a barrier from the separate reactants probably grows too fast with temperature, by roughly 15 kJ/mol in 100 K, and these rates give no reliable activation energy."}, "known_errors": "These calculations missed their check against measurements, in every method. On 31 measured rates of molecules in water, ωB97M-V's barriers are 13 kJ/mol (17%) off on average, which is over a hundredfold in rate. It orders 49 of 53 clearly different pairs of molecules' rates rightly, but its differences are about as far off as the measured ones are large. Against 19 etch rates of Si, Ge and their compounds, each taken as one site's barrier, it's 27 kJ/mol (30%) off, and orders only 16 of 21 clear pairs rightly, so it doesn't predict selectivities. Its 22 activation energies are 30 kJ/mol (51%) too low on average. No molecule tested an oxidation, fluoride's attack on Si, or any bond of Si or Ge but Si–O, and nothing tested HfO₂, ZrO₂, a low-k film or any III–V compound but AlN. In our own tests, three new searches in place of the one, with an earlier and less thorough way of following them up, moved 102 barriers by 4 kJ/mol (6%) on average, 13 of them by over 10, and by at most 26. Converging and vibrating the structures again in a triple-zeta basis on every atom moved 21 smaller cases' barriers by 1.2 kJ/mol (1.4%) on average, and by at most 4. The forces leave out the grid's response. Adding it, on a finer grid, moved 34 structures' free energies by 0.3 kJ/mol on average (0.4% of a typical barrier), and by at most 3.", "separate_reactants": {"about": "The zero of every level is the cluster alone at 1 mol/L, and the etchant together with its waters at 1 mol/L, each in the continuum. That leaves out the coming together of HF₂⁻ and NH₄⁺ from a dilute bath, whose free energy is +11 kJ/mol by ωB97M-V at 1 mol/L, from three waters round each.", "cluster": {"centre": "Si2", "centre's_charge": 0.97, "centre's_neighbours": [{"atoms": "Si2–As3", "group": "AsH₂, which leaves", "length_ang": 2.373, "bond_order": 0.99, "charge": -0.09}, {"atoms": "Si2–O1", "group": "OH", "length_ang": 1.666, "bond_order": 0.74, "charge": -0.91, "hydrogen_bonds_accepted": 0, "angle_from_the_leaving_atom": 115}, {"atoms": "Si2–H5", "group": "H", "length_ang": 1.487, "bond_order": 0.89, "charge": -0.18, "angle_from_the_leaving_atom": 108}, {"atoms": "Si2–H6", "group": "H", "length_ang": 1.481, "bond_order": 0.92, "charge": -0.17, "angle_from_the_leaving_atom": 110}], "highest_filled_eV": -9.138, "lowest_empty_eV": 1.042}, "etchant_with_its_waters": {"molecules": "HF₂⁻ + NH₄⁺ + 3 H₂O", "highest_filled_eV": -11.541}}, "mechanism": "associative: the centre takes a new group, and the bond breaks afterwards", "lowest_path_found": [{"point": "the reactants' complex", "molecules": "AsSiH₅O + F⁻ + HF + NH₄⁺ + 3 H₂O", "free_energy_at_25_C_kJ_per_mol": {"ωB97M-V": 27.4, "PBE0-D3(BJ)": 16.2, "r²SCAN-D4": 15.3, "LC-ωPBE-D3(BJ)": 22.8, "ωB97M-V in C-PCM": 29.3}, "energy_without_thermal_terms_by_ωB97M-V_kJ_per_mol": -30.3, "centre": "Si2", "centre's_charge": 0.96, "centre's_neighbours": [{"atoms": "Si2–As3", "group": "AsH₂, which leaves", "length_ang": 2.378, "bond_order": 0.98, "charge": -0.09}, {"atoms": "Si2–O1", "group": "OH", "length_ang": 1.654, "bond_order": 0.76, "charge": -0.91, "hydrogen_bonds_accepted": 1, "angle_from_the_leaving_atom": 116}, {"atoms": "Si2–H11", "group": "H", "length_ang": 1.488, "bond_order": 0.9, "charge": -0.18, "angle_from_the_leaving_atom": 107}, {"atoms": "Si2–H12", "group": "H", "length_ang": 1.483, "bond_order": 0.92, "charge": -0.17, "angle_from_the_leaving_atom": 108}]}, {"point": "saddle 1", "what": "Between the two ends of its descents, Si2–F5 forms and H20 moves from O7 to F4.", "unstable_mode_per_cm": "146i", "that_mode_mostly_changes": ["Si2–F5"], "free_energy_at_25_C_kJ_per_mol": {"ωB97M-V": 51.5, "PBE0-D3(BJ)": 50.2, "r²SCAN-D4": 44.6, "LC-ωPBE-D3(BJ)": 50.7, "ωB97M-V in C-PCM": 49.1}, "energy_without_thermal_terms_by_ωB97M-V_kJ_per_mol": -3.2, "centre": "Si2", "centre's_charge": 1.03, "centre's_neighbours": [{"atoms": "Si2–As3", "group": "AsH₂, which leaves", "length_ang": 2.428, "bond_order": 0.85, "charge": -0.2}, {"atoms": "Si2–O1", "group": "OH", "length_ang": 1.686, "bond_order": 0.7, "charge": -0.89, "hydrogen_bonds_accepted": 1, "angle_from_the_leaving_atom": 95}, {"atoms": "Si2–F5", "group": "F", "length_ang": 2.182, "bond_order": 0.2, "charge": -0.66, "hydrogen_bonds_accepted": 2, "angle_from_the_leaving_atom": 174}, {"atoms": "Si2–H11", "group": "H", "length_ang": 1.481, "bond_order": 0.88, "charge": -0.2, "angle_from_the_leaving_atom": 98}, {"atoms": "Si2–H12", "group": "H", "length_ang": 1.478, "bond_order": 0.89, "charge": -0.18, "angle_from_the_leaving_atom": 105}], "other_changing_bonds": [{"atoms": "F4–H20", "length_ang": 1.121, "bond_order": 0.42}, {"atoms": "O7–H20", "length_ang": 1.231, "bond_order": 0.4}]}, {"point": "intermediate 1", "what": "an adduct", "molecules": "AsSiH₅OF⁻ + HF + NH₄⁺ + 3 H₂O", "free_energy_at_25_C_kJ_per_mol": {"ωB97M-V": 39.3, "PBE0-D3(BJ)": 37.8, "r²SCAN-D4": 34.1, "LC-ωPBE-D3(BJ)": 40.2, "ωB97M-V in C-PCM": 36.5}, "energy_without_thermal_terms_by_ωB97M-V_kJ_per_mol": -23.5, "centre": "Si2", "centre's_charge": 1.12, "centre's_neighbours": [{"atoms": "Si2–As3", "group": "AsH₂, which leaves", "length_ang": 2.513, "bond_order": 0.72, "charge": -0.32}, {"atoms": "Si2–O1", "group": "OH", "length_ang": 1.706, "bond_order": 0.66, "charge": -0.88, "hydrogen_bonds_accepted": 1, "angle_from_the_leaving_atom": 89}, {"atoms": "Si2–F5", "group": "F", "length_ang": 1.818, "bond_order": 0.38, "charge": -0.65, "hydrogen_bonds_accepted": 1, "angle_from_the_leaving_atom": 174}, {"atoms": "Si2–H11", "group": "H", "length_ang": 1.49, "bond_order": 0.85, "charge": -0.23, "angle_from_the_leaving_atom": 89}, {"atoms": "Si2–H12", "group": "H", "length_ang": 1.485, "bond_order": 0.87, "charge": -0.2, "angle_from_the_leaving_atom": 97}]}, {"point": "saddle 2", "what": "Between the two ends of its descents, Si2–As3 breaks and H15 moves from F5 to As3.", "unstable_mode_per_cm": "427i", "that_mode_mostly_changes": ["As3–H15", "F5–H15"], "free_energy_at_25_C_kJ_per_mol": {"ωB97M-V": 39.3, "PBE0-D3(BJ)": 37.1, "r²SCAN-D4": 30.7, "LC-ωPBE-D3(BJ)": 41.7, "ωB97M-V in C-PCM": 31.2}, "energy_without_thermal_terms_by_ωB97M-V_kJ_per_mol": -3.1, "note": "By ωB97M-V, with the thermal terms, it lies under a neighbouring minimum, and so is no barrier from that side.", "centre": "Si2", "centre's_charge": 1.31, "centre's_neighbours": [{"atoms": "Si2–As3", "group": "AsH₂, which leaves", "length_ang": 2.848, "bond_order": 0.39, "charge": -0.25}, {"atoms": "Si2–O1", "group": "OH", "length_ang": 1.658, "bond_order": 0.73, "charge": -0.9, "hydrogen_bonds_accepted": 1, "angle_from_the_leaving_atom": 88}, {"atoms": "Si2–F4", "group": "F", "length_ang": 1.683, "bond_order": 0.5, "charge": -0.65, "hydrogen_bonds_accepted": 0, "angle_from_the_leaving_atom": 177}, {"atoms": "Si2–H11", "group": "H", "length_ang": 1.475, "bond_order": 0.86, "charge": -0.21, "angle_from_the_leaving_atom": 80}, {"atoms": "Si2–H12", "group": "H", "length_ang": 1.475, "bond_order": 0.86, "charge": -0.21, "angle_from_the_leaving_atom": 83}], "other_changing_bonds": [{"atoms": "As3–H15", "length_ang": 1.841, "bond_order": 0.5}, {"atoms": "F5–H15", "length_ang": 1.133, "bond_order": 0.41}], "other_imaginary_modes_counted_as_real_per_cm": ["16i"]}, {"point": "the products' complex", "molecules": "SiH₃OF₂⁻ + AsH₃ + NH₄⁺ + 3 H₂O", "free_energy_at_25_C_kJ_per_mol": {"ωB97M-V": -77.6, "PBE0-D3(BJ)": -57.0, "r²SCAN-D4": -68.2, "LC-ωPBE-D3(BJ)": -66.7, "ωB97M-V in C-PCM": -70.6}, "energy_without_thermal_terms_by_ωB97M-V_kJ_per_mol": -134.1, "centre": "Si2", "centre's_charge": 1.43, "centre's_neighbours": [{"atoms": "Si2–As3", "group": "AsH₃, which leaves", "length_ang": 4.663, "bond_order": 0, "charge": 0.1}, {"atoms": "Si2–O1", "group": "OH", "length_ang": 1.688, "bond_order": 0.69, "charge": -0.89, "hydrogen_bonds_accepted": 1}, {"atoms": "Si2–F4", "group": "F", "length_ang": 1.78, "bond_order": 0.43, "charge": -0.65, "hydrogen_bonds_accepted": 1}, {"atoms": "Si2–F5", "group": "F", "length_ang": 1.76, "bond_order": 0.44, "charge": -0.65, "hydrogen_bonds_accepted": 1}, {"atoms": "Si2–H11", "group": "H", "length_ang": 1.481, "bond_order": 0.86, "charge": -0.23}, {"atoms": "Si2–H12", "group": "H", "length_ang": 1.484, "bond_order": 0.84, "charge": -0.25}]}], "barrier": {"at_25_C_kJ_per_mol": {"ωB97M-V": 51.5, "PBE0-D3(BJ)": 50.2, "r²SCAN-D4": 44.6, "LC-ωPBE-D3(BJ)": 50.7, "ωB97M-V in C-PCM": 49.1}, "range_over_the_methods_kJ_per_mol": 6.9, "that_range_as_percent_of_ωB97M-V's_barrier": 13, "by_ωB97M-V_it_runs": "from the separate reactants to saddle 1", "its_parts_by_ωB97M-V_kJ_per_mol": {"energy_in_a_vacuum": -9.6, "the_continuum": 6.4, "zero_point_energy": 5.7, "thermal_enthalpy": -0.8, "minus_T_times_entropy": 49.9}, "the_same_rise_by_the_structures'_B3LYP-D4_kJ_per_mol": 55.9}, "rates": [{"celsius": 25, "barrier_by_ωB97M-V_kJ_per_mol": 51.5, "log10_of_the_rate_per_second_with_1_mol_per_L_of_etchant_with_its_parts_together": {"ωB97M-V": 3.8, "PBE0-D3(BJ)": 4.0, "r²SCAN-D4": 5.0, "LC-ωPBE-D3(BJ)": 3.9, "ωB97M-V in C-PCM": 4.2}}, {"celsius": 80, "barrier_by_ωB97M-V_kJ_per_mol": 61.4, "log10_of_the_rate_per_second_with_1_mol_per_L_of_etchant_with_its_parts_together": {"ωB97M-V": 3.8, "PBE0-D3(BJ)": 4.0, "r²SCAN-D4": 4.8, "LC-ωPBE-D3(BJ)": 3.9, "ωB97M-V in C-PCM": 4.1}}], "another_path": {"mechanism": "associative: the centre takes a new group, and the bond breaks afterwards", "points": ["the reactants' complex", {"point": "saddle 3", "what": "Between the two ends of its descents, Si2–F4 forms and H15 moves from F5 to O1.", "unstable_mode_per_cm": "96i", "that_mode_mostly_changes": ["Si2–F4"], "free_energy_at_25_C_kJ_per_mol": {"ωB97M-V": 59.9, "PBE0-D3(BJ)": 62.8, "r²SCAN-D4": 55.9, "LC-ωPBE-D3(BJ)": 61.8, "ωB97M-V in C-PCM": 64.2}, "energy_without_thermal_terms_by_ωB97M-V_kJ_per_mol": 10.5, "centre": "Si2", "centre's_charge": 0.97, "centre's_neighbours": [{"atoms": "Si2–As3", "group": "AsH₂, which leaves", "length_ang": 2.373, "bond_order": 0.97, "charge": -0.1}, {"atoms": "Si2–O1", "group": "OH", "length_ang": 1.695, "bond_order": 0.67, "charge": -0.83, "hydrogen_bonds_accepted": 1, "angle_from_the_leaving_atom": 114}, {"atoms": "Si2–F4", "group": "F", "length_ang": 2.362, "bond_order": 0.13, "charge": -0.68, "hydrogen_bonds_accepted": 2, "angle_from_the_leaving_atom": 79}, {"atoms": "Si2–H11", "group": "H", "length_ang": 1.502, "bond_order": 0.87, "charge": -0.22, "angle_from_the_leaving_atom": 104}, {"atoms": "Si2–H12", "group": "H", "length_ang": 1.477, "bond_order": 0.9, "charge": -0.17, "angle_from_the_leaving_atom": 119}], "other_changing_bonds": [{"atoms": "O1–H15", "length_ang": 1.356, "bond_order": 0.29}, {"atoms": "F5–H15", "length_ang": 1.039, "bond_order": 0.52}]}, {"point": "intermediate 2", "what": "an adduct", "molecules": "AsSiH₆OF + F⁻ + NH₄⁺ + 3 H₂O", "free_energy_at_25_C_kJ_per_mol": {"ωB97M-V": 17.8, "PBE0-D3(BJ)": 21.7, "r²SCAN-D4": 20.2, "LC-ωPBE-D3(BJ)": 17.6, "ωB97M-V in C-PCM": 26.2}, "energy_without_thermal_terms_by_ωB97M-V_kJ_per_mol": -41.5, "centre": "Si2", "centre's_charge": 1.01, "centre's_neighbours": [{"atoms": "Si2–As3", "group": "AsH₂, which leaves", "length_ang": 2.392, "bond_order": 0.94, "charge": -0.12}, {"atoms": "Si2–O1", "group": "OH₂", "length_ang": 2.09, "bond_order": 0.31, "charge": -0.74, "hydrogen_bonds_accepted": 0, "angle_from_the_leaving_atom": 89}, {"atoms": "Si2–F4", "group": "F", "length_ang": 1.71, "bond_order": 0.48, "charge": -0.66, "hydrogen_bonds_accepted": 0, "angle_from_the_leaving_atom": 97}, {"atoms": "Si2–H11", "group": "H", "length_ang": 1.479, "bond_order": 0.89, "charge": -0.19, "angle_from_the_leaving_atom": 121}, {"atoms": "Si2–H12", "group": "H", "length_ang": 1.48, "bond_order": 0.9, "charge": -0.19, "angle_from_the_leaving_atom": 116}], "imaginary_modes_counted_as_real_per_cm": ["26i"]}, {"point": "saddle 4", "what": "Between the two ends of its descents, H15 moves from O8 to F5 and H23 moves from O1 to O8.", "unstable_mode_per_cm": "634i", "that_mode_mostly_changes": ["O1–H23", "O8–H23"], "free_energy_at_25_C_kJ_per_mol": {"ωB97M-V": 45.2, "PBE0-D3(BJ)": 42.9, "r²SCAN-D4": 37.6, "LC-ωPBE-D3(BJ)": 40.5, "ωB97M-V in C-PCM": 50.1}, "energy_without_thermal_terms_by_ωB97M-V_kJ_per_mol": -10.5, "centre": "Si2", "centre's_charge": 1.0, "centre's_neighbours": [{"atoms": "Si2–As3", "group": "AsH₂, which leaves", "length_ang": 2.401, "bond_order": 0.93, "charge": -0.14}, {"atoms": "Si2–O1", "group": "OH", "length_ang": 1.87, "bond_order": 0.46, "charge": -0.82, "hydrogen_bonds_accepted": 1, "angle_from_the_leaving_atom": 92}, {"atoms": "Si2–F4", "group": "F", "length_ang": 1.81, "bond_order": 0.39, "charge": -0.65, "hydrogen_bonds_accepted": 1, "angle_from_the_leaving_atom": 90}, {"atoms": "Si2–H11", "group": "H", "length_ang": 1.482, "bond_order": 0.9, "charge": -0.19, "angle_from_the_leaving_atom": 120}, {"atoms": "Si2–H12", "group": "H", "length_ang": 1.482, "bond_order": 0.89, "charge": -0.2, "angle_from_the_leaving_atom": 120}], "other_changing_bonds": [{"atoms": "O1–H23", "length_ang": 1.271, "bond_order": 0.37}, {"atoms": "F5–H15", "length_ang": 1.29, "bond_order": 0.29}, {"atoms": "O8–H15", "length_ang": 1.095, "bond_order": 0.55}, {"atoms": "O8–H23", "length_ang": 1.155, "bond_order": 0.47}]}, "intermediate 1", "saddle 2", "the products' complex"], "barrier_at_25_C_kJ_per_mol": {"ωB97M-V": 59.9, "PBE0-D3(BJ)": 62.8, "r²SCAN-D4": 55.9, "LC-ωPBE-D3(BJ)": 61.8, "ωB97M-V in C-PCM": 64.2}}, "net_reaction": {"about": "That bond's reaction with the neutral reagent, between separate molecules in the continuum with no explicit water, each at 1 mol/L but for water, which is pure. Against eight measured equilibria, ωB97M-V's net reactions are 28 kJ/mol (109%) too favourable for the four in which HF replaces a borate's OH, and 6 (47%) off on average for the rest. Against the NBS tables (Wagman et al., J. Phys. Chem. Ref. Data 11, Suppl. 2, 1982), ωB97M-V in SMD hydrates a lone HF 14 kJ/mol (43%) too weakly, and a water 4 kJ/mol (16%) too strongly, which by itself makes the side with HF too high.", "smiles": "F + O[SiH2][AsH2] >> O[SiH2]F + [AsH3]", "free_energy_at_25_C_kJ_per_mol": {"ωB97M-V": -116.6, "PBE0-D3(BJ)": -99.7, "r²SCAN-D4": -114.0, "LC-ωPBE-D3(BJ)": -107.5, "CCSD(T)": -113.5, "ωB97M-V in C-PCM": -118.5}, "energy_without_thermal_terms_by_ωB97M-V_kJ_per_mol": -109.4}, "other_saddles_or_held_points": {"about": "These are the structures' own B3LYP-D4 energies, with no thermal terms, above the reactants' complex. None is on the paths above.", "list": [{"between": ["the products' complex", "an intermediate with the bond broken and a new group on the centre"], "is_a_saddle": true, "energy_kJ_per_mol": 42.4, "changing_bonds_ang": ["O–H 1.21", "As–H 1.86", "F–H 1.11", "O–H 1.24"]}, {"between": ["intermediate 1", "an intermediate with the bond broken and a new group on the centre"], "is_a_saddle": true, "energy_kJ_per_mol": 57.0, "changing_bonds_ang": ["Si–As 3.52"]}]}, "starts_in_the_search": 8844, "series": ["SiH₂(OH) bound to a dopant, in which what changes is the group that leaves", "SiH₂(OH)–AsH₂ with each etchant"], "structures_ang": {"the separate cluster": ["O -0.643 0.157 1.534", "Si -0.761 0.339 -0.118", "As 1.219 -0.132 -1.340", "H -0.331 -0.695 1.877", "H -1.839 -0.531 -0.658", "H -1.136 1.759 -0.305", "H 2.106 0.590 -0.330", "H 1.386 -1.488 -0.660"], "the reactants' complex": ["O 1.183 0.978 -1.004", "Si 1.424 2.599 -0.779", "As 0.050 3.640 0.860", "F -1.098 0.084 -1.548", "F -1.138 -1.997 2.231", "N -2.049 0.275 0.909", "O 0.428 -2.775 0.647", "O -0.833 -2.487 -1.681", "O 2.342 -0.913 0.566", "H 0.258 0.634 -1.249", "H 1.220 3.342 -2.052", "H 2.839 2.739 -0.358", "H 0.146 2.456 1.817", "H -1.236 3.142 0.209", "H -0.407 -2.368 1.506", "H -3.070 0.358 0.935", "H -1.713 0.192 -0.094", "H -1.637 1.117 1.326", "H -1.753 -0.562 1.454", "H -0.015 -2.721 -0.250", "H 1.178 -2.114 0.614", "H -0.937 -1.493 -1.701", "H -0.300 -2.709 -2.458", "H 3.152 -1.208 0.124", "H 1.965 -0.211 -0.023"], "saddle 1": ["O -1.993 -0.739 0.097", "Si -0.963 -0.580 -1.228", "As -2.447 0.879 -2.480", "F 0.265 1.846 2.067", "F 0.325 -1.754 0.083", "N -2.362 1.758 1.360", "O 1.357 -0.228 1.872", "O 3.766 -0.143 0.690", "O 2.717 -2.025 -0.995", "H -1.618 -1.325 0.775", "H 0.195 0.336 -1.117", "H -0.786 -1.767 -2.091", "H -1.546 0.884 -3.713", "H -3.341 -0.228 -3.033", "H 0.901 -0.827 1.205", "H -1.374 1.895 1.679", "H -2.608 2.471 0.664", "H -2.420 0.812 0.923", "H -3.005 1.826 2.156", "H 0.784 0.859 1.955", "H 2.277 -0.103 1.504", "H 3.946 0.687 0.221", "H 3.486 -0.784 -0.013", "H 1.790 -1.965 -0.648", "H 2.653 -1.787 -1.932"], "intermediate 1": ["O 0.852 -0.504 -1.668", "Si -0.406 -1.593 -1.288", "As -2.016 -0.096 -2.504", "F -0.833 -0.453 2.818", "F 0.786 -2.532 -0.286", "N -1.634 1.453 0.944", "O 1.252 -1.273 2.024", "O 2.568 0.987 1.432", "O 0.772 1.896 -0.437", "H 1.720 -0.806 -1.354", "H -1.230 -1.447 -0.055", "H -0.601 -2.789 -2.147", "H -1.670 -0.469 -3.946", "H -3.165 -1.105 -2.436", "H 1.112 -1.780 1.186", "H -1.406 0.732 1.661", "H -0.761 1.716 0.429", "H -2.313 1.072 0.274", "H -2.037 2.279 1.399", "H 0.095 -0.833 2.460", "H 1.795 -0.471 1.778", "H 2.006 1.410 0.739", "H 3.435 0.861 1.016", "H 0.895 2.657 -1.025", "H 0.783 1.089 -1.016"], "saddle 2": ["O 0.143 1.037 0.827", "Si 1.162 2.296 0.469", "As 1.491 1.177 -2.129", "F 1.051 2.993 1.997", "F 2.313 -1.464 -3.216", "N -1.546 0.418 2.918", "O -0.913 -0.928 -0.704", "O 0.798 -2.877 -1.503", "O -2.672 -1.605 1.314", "H -0.139 0.367 0.155", "H 2.617 2.053 0.482", "H 0.627 3.435 -0.300", "H 0.260 1.507 -2.968", "H 2.379 2.205 -2.824", "H 2.026 -0.432 -2.846", "H -2.212 1.158 3.162", "H -0.848 0.774 2.218", "H -1.065 0.103 3.768", "H -2.047 -0.385 2.468", "H -0.285 -1.644 -0.993", "H -1.332 -0.611 -1.519", "H 1.362 -3.177 -0.773", "H 1.410 -2.425 -2.131", "H -2.063 -1.448 0.551", "H -2.518 -2.525 1.576"], "the products' complex": ["O -0.348 0.058 -1.787", "Si 0.179 1.657 -1.648", "As 1.415 -2.734 -0.678", "F 1.872 1.128 -1.502", "F -1.490 2.199 -1.778", "N -1.723 -0.629 0.612", "O 0.396 -0.214 2.423", "O -3.265 1.757 0.237", "O 2.656 0.207 0.917", "H 0.363 -0.607 -1.753", "H 0.528 2.407 -2.877", "H 0.264 2.247 -0.290", "H 1.317 -4.234 -0.932", "H 2.820 -2.827 -0.093", "H 1.209 -0.043 1.884", "H -2.192 -1.531 0.737", "H -1.279 -0.573 -0.326", "H -2.408 0.152 0.668", "H -0.979 -0.501 1.337", "H 0.741 -2.823 0.685", "H 0.280 0.585 2.960", "H -3.160 2.450 0.907", "H -2.650 2.010 -0.487", "H 2.405 0.528 0.021", "H 3.051 -0.666 0.762"], "saddle 3": ["O 0.711 0.702 -0.163", "Si 0.099 1.658 1.096", "As -2.241 1.427 1.415", "F -0.030 -0.491 2.068", "F 0.032 -1.390 -1.100", "N -1.661 -2.204 1.060", "O 1.394 1.816 -2.460", "O 0.476 -0.460 -3.691", "O 2.376 -1.498 1.849", "H 0.982 1.213 -0.985", "H 0.238 3.007 0.451", "H 0.987 1.737 2.273", "H -2.155 1.324 2.930", "H -2.518 2.928 1.435", "H 0.312 -0.507 -0.632", "H -2.632 -1.879 1.111", "H -1.365 -2.244 0.075", "H -1.007 -1.508 1.553", "H -1.594 -3.137 1.479", "H 0.840 2.571 -2.712", "H 1.084 1.063 -3.022", "H 1.154 -0.982 -4.145", "H 0.309 -0.934 -2.850", "H 1.467 -1.105 1.926", "H 2.740 -1.106 1.041"], "intermediate 2": ["O -0.548 1.445 -0.162", "Si 1.292 2.159 0.524", "As 2.356 0.367 -0.651", "F 2.717 2.826 1.194", "F -1.170 -0.944 0.601", "N 0.926 -1.788 1.922", "O -0.940 0.909 -2.801", "O -0.501 -1.654 -1.874", "O -3.702 -1.278 1.283", "H -0.680 1.384 -1.145", "H 0.870 3.387 -0.183", "H 0.689 1.817 1.831", "H 1.782 0.732 -2.010", "H 3.664 1.109 -0.893", "H -0.804 0.541 0.183", "H 1.733 -1.527 1.340", "H 0.916 -2.805 2.058", "H 1.010 -1.328 2.836", "H 0.039 -1.468 1.428", "H -1.865 1.007 -3.071", "H -0.831 -0.053 -2.593", "H 0.469 -1.674 -1.843", "H -0.768 -1.452 -0.942", "H -2.752 -1.135 1.045", "H -3.903 -0.581 1.924"], "saddle 4": ["O -2.944 -0.267 -0.397", "Si -1.574 0.280 0.753", "As -0.348 -1.754 0.400", "F -0.197 0.945 1.721", "F 0.088 0.440 -2.759", "N 1.588 1.282 -0.734", "O 3.138 -0.839 0.387", "O -2.186 -0.276 -2.702", "O 2.091 -0.022 2.804", "H -3.361 -1.116 -0.180", "H -2.498 0.408 1.905", "H -1.397 1.422 -0.175", "H 0.035 -1.956 1.860", "H -1.569 -2.662 0.497", "H -1.146 0.065 -2.732", "H 2.149 2.085 -1.034", "H 2.219 0.508 -0.424", "H 0.973 0.955 -1.533", "H 1.008 1.554 0.069", "H 2.594 -1.608 0.153", "H 2.830 -0.595 1.296", "H -2.718 0.353 -3.214", "H -2.579 -0.282 -1.615", "H 2.561 0.736 3.183", "H 1.242 0.345 2.470"]}, "run_times": ["search by a learned potential (OrbMol-v2) plus a model of solvation (25 atoms): 717 s on 32 vCPUs (AMD EPYC).", "convergence of saddles, with the descents to their ends, by B3LYP-D4 in C-PCM water, in PySCF, 8 runs (25 atoms): 368 to 2,324 s each on 8 vCPUs (AMD EPYC, Intel Xeon).", "relaxation of the lowest candidates by B3LYP-D4 in C-PCM water, in PySCF, 4 runs (25 atoms): 305 to 466 s each on 8 vCPUs (AMD EPYC, Intel Xeon).", "vibrations by B3LYP-D4 in C-PCM water, in PySCF, 9 runs (17 to 25 atoms): 161 to 882 s each on 16 vCPUs (AMD EPYC).", "def2-TZVPD single points in PySCF, in four functionals in SMD water, and in ωB97M-V also in C-PCM and a vacuum, 16 runs (2 to 25 atoms): 11 to 834 s each on 4 vCPUs (AMD EPYC, Intel Xeon).", "search by a learned potential (OrbMol-v2) plus a model of solvation, 4 runs (2 to 8 atoms): 11 to 99 s each on 4 vCPUs (AMD EPYC).", "relaxation of the lowest candidates by B3LYP-D4 in C-PCM water, in PySCF, 5 runs (2 to 17 atoms): 12 to 150 s each on 4 vCPUs (AMD EPYC, Intel Xeon).", "vibrations by B3LYP-D4 in C-PCM water, in PySCF, 4 runs (2 to 8 atoms): 7 to 88 s each on 4 vCPUs (AMD EPYC).", "search by a learned potential (OrbMol-v2) plus a model of solvation (17 atoms): 483 s on 16 vCPUs (AMD EPYC)."]}